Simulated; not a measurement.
{"formula": "CuV4S8", "space_group": "F-43m", "property": "plasma frequency and Fermi velocity", "method": {"name": "r²SCAN", "program": "The DFT code and BoltzTraP2 26.3.1", "known_error": "In our tests on 28 metals, its plasma frequencies missed the measured ones by 13% in the median and were mostly too high, most of all in the magnets Fe and FeSn, at 1.7 and 2.6 times the measured."}, "notes": ["BoltzTraP2 interpolated the bands from 45 irreducible k-points. The sums over the Fermi surface are at 300 K, without spin–orbit coupling. The plasma frequency is Drude's, unscreened. All electrons are taken to have one mean free path λ, which isn't calculated. Correlations that make electrons heavier are left out.", "These are the figures of the magnetic order that is given, and can change much with that order.", "The remaining notes are on the crystal's structure and ground state.", "Without a U, r²SCAN can turn an insulating sulfide or selenide with moments into a metal, as r²SCAN did GaV₄S₈ in our tests, though most such metals had no gap in HSE06 either.", "r²SCAN can give a metal moments that are too large, or that the real one lacks, and can choose the wrong order."], "structure": {"cell": {"a": 9.677}, "sites": [["Cu", "4a", 0, 0, 0], ["V", "16e", 0.3873, 0.3873, 0.3873], ["S", "16e", 0.1338, 0.1338, 0.1338], ["S", "16e", 0.6264, 0.6264, 0.6264]], "relaxed_in": "r²SCAN", "starting_structure": "a calculated one from the Alexandria database"}, "values": {"plasma_frequency_eV": 1.43, "rms_fermi_velocity_1e5_m_per_s": 1.31, "resistivity_times_mean_free_path_1e-16_ohm_m2": 37.7, "spin_polarisation_of_current_percent": 25}, "ground_state": {"method": "r²SCAN", "program": "dft", "energy_above_hull_meV_per_atom": 6, "magnetic_order": "ferromagnetic"}, "notes_on_the_results": {"notes": ["The mean plasma frequency is 1.13 eV for the majority spin and 0.87 eV for the minority spin, which add in squares. In these sums the two spins have 0.72 and 0.07 states per eV and atom, with root-mean-square velocities of 1.09 and 2.79 × 10⁵ m/s. With one relaxation time, the current's spin polarisation is 25%, in favour of the majority spin."]}, "run_times": {"this_property": ["r²SCAN single point with band energies, 3 runs (13 atoms, 432 k-points, spin-polarised): from 13 s (bands at 20 k-points) to 61 s (bands at 320 k-points) on 16 vCPUs (AMD EPYC), summing to 89 s.", "BoltzTraP2, band interpolation and Boltzmann transport, 2 runs (13 atoms, 10 bands): 5 s (20 irreducible k-points) and 5 s (45 irreducible k-points) on 4 vCPUs (AMD EPYC).", "Together these used 24 vCPU-minutes."]}}